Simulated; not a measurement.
{"material": "amorphous Ti₆₀Bi₄₀ oxide", "nominal_atomic_percent": {"Bi": 14.29, "O": 64.29, "Ti": 21.43}, "how_its_cells_were_made": "The learned potential PET-MAD-S 1.6 cooled 6 melts of about 98 atoms (starting temperature 3300 to 4000 K) at 73 to 87 K/ps, with its pressure corrected to DFT's, to 45% of their starting temperature, and then to 300 K in a few ps. VASP, in r²SCAN+rVV10 without spin, then relaxed each glass's atoms and volume at 0 K. Springs kept the hot anions from pairing. So fast a quench leaves more disorder than a real glass has, and the composition may really crystallise or unmix.", "cell": "Number 4 of 6. One cell's values scatter about the glass's.", "atoms_in_the_cell": {"Bi": 14, "O": 63, "Ti": 21}, "structure": {"method": "A learned potential's quench, last relaxed in r²SCAN+rVV10 by our DFT code.", "cubic_cell_side_angstrom": 10.944, "positions_angstrom": {"Bi": [[4.68, 6.59, 1.74], [5.97, 2.48, 6.45], [5.24, 8.56, 9.8], [6.33, 3.65, 10.66], [6.86, 5.17, 4.45], [9.92, 8.76, 10.42], [9.92, 4.24, 1.07], [0.3, 0.16, 1.76], [3.86, 0.69, 3.71], [2.83, 4.69, 8.75], [6.12, 8.73, 4.74], [6.99, 9.99, 1.61], [3.33, 0.69, 10.93], [0.25, 6.3, 6.41]], "O": [[5.85, 8.41, 2.55], [1.77, 8.09, 6.33], [2.48, 7.23, 2.44], [2.46, 3.79, 6.77], [9.23, 3.06, 2.99], [8.43, 9.08, 8.61], [4.91, 4.16, 8.55], [8.46, 3.32, 10.31], [7.27, 2.92, 4.73], [8.69, 8.97, 3.66], [8.42, 6.59, 2.5], [10.5, 2.21, 0.65], [4.75, 3.82, 5.11], [7.96, 1.31, 7.13], [6.72, 4.79, 6.52], [5.75, 10.43, 7.92], [0.07, 6.8, 3.65], [0.26, 8.96, 1.47], [3.2, 1.97, 1.77], [9.12, 5.24, 4.83], [6.04, 6.81, 0.0], [6.63, 7.35, 7.63], [0.11, 10.07, 4.51], [2.25, 2.92, 10.42], [4.15, 9.01, 5.99], [1.17, 4.84, 1.5], [8.5, 0.57, 3.89], [3.73, 7.84, 0.27], [7.05, 4.83, 1.29], [7.85, 9.64, 6.23], [9.88, 1.36, 9.19], [10.1, 10.86, 6.67], [2.67, 10.17, 1.5], [9.98, 8.09, 5.92], [5.39, 10.17, 0.23], [7.6, 1.81, 1.26], [10.8, 4.1, 9.79], [7.21, 5.08, 9.18], [0.85, 2.03, 7.98], [10.49, 2.28, 5.63], [1.35, 6.44, 8.27], [4.07, 6.43, 7.54], [1.19, 0.52, 10.68], [2.45, 5.92, 5.02], [3.57, 1.39, 7.81], [4.91, 0.63, 5.64], [7.63, 7.18, 5.21], [3.32, 9.42, 8.59], [2.14, 10.87, 6.32], [9.33, 3.63, 7.59], [5.78, 1.28, 3.09], [7.98, 8.46, 0.49], [4.0, 4.73, 0.44], [7.48, 0.49, 9.72], [9.19, 6.19, 10.64], [2.61, 2.14, 4.81], [4.97, 6.88, 4.81], [9.35, 6.4, 7.87], [9.47, 10.73, 0.55], [1.39, 8.06, 10.36], [0.42, 9.25, 8.18], [0.73, 4.23, 4.14], [3.14, 4.47, 3.01]], "Ti": [[10.03, 3.63, 4.52], [3.02, 3.99, 4.86], [2.19, 1.84, 6.77], [8.33, 7.85, 7.16], [2.75, 3.76, 1.25], [9.82, 1.78, 7.28], [0.68, 9.73, 6.24], [7.76, 6.57, 0.73], [8.7, 1.37, 10.71], [4.06, 10.52, 7.12], [3.55, 7.2, 5.95], [9.24, 10.22, 4.95], [7.55, 10.66, 8.0], [1.8, 8.25, 8.6], [2.06, 8.48, 1.11], [5.96, 5.61, 7.89], [9.17, 4.75, 8.96], [1.5, 5.79, 3.18], [9.22, 7.24, 3.98], [0.52, 2.24, 9.91], [7.54, 1.9, 3.16]]}}, "density": {"method": "The volume that VASP's r²SCAN+rVV10 gave after the learned potential's quench.", "known_error": "It was 4% from the measured density (root mean square) in 45 oxide glasses and dense films.", "g_per_cm3": 6.26}, "thermal_conductivity": {"method": "Calculated by the harmonic theory of Allen and Feldman, in r²SCAN+rVV10 without spin, by our plane-wave PAW DFT code. That relaxed the cell's atoms again at its volume, to 0.003 eV/Å, and found its force constants by perturbation theory, at 500 eV and Γ. They were interpolated to 4×4×4 wavevectors, with the long-ranged forces of the Born charges. A mode's diffusivity sums its couplings to the others by the heat flux, and we gave that sum's delta function a Gaussian's standard deviation of 1.1 meV, which is four spacings of the lower half of the modes. The modes have Bose–Einstein statistics, and the structure is frozen at every temperature. Anharmonicity, the long free paths of sound waves, any electrons' heat and a film's interfaces are left out.", "known_error": "It usually reads low, and it failed its check on films. For about 55 bulk oxide glasses at room temperature, it gave a median 0.8 of the measured value, and 0.65 to 1.1 for eight in ten. About a quarter of those were measured as diffusivities, which we multiplied by our own heat capacities. For 19 oxide and nitride films the median was 0.8 too, but that range was 0.5 to 1.6, and it predicted the changes between one laboratory's films no better than assuming none. In–Zn and In–Ga–Zn oxides read 0.45 to 0.75, and no oxide of Hf or Zr could be checked. Other temperatures are nearly unchecked, and the cold values can be much lower still, as Si₃N₄'s was at 100 K.", "at_300_k_w_per_m_k": 0.794, "along_x_y_and_z_at_300_k_w_per_m_k": [0.847, 0.794, 0.741], "by_temperature_w_per_m_k": {"100 K": 0.349, "150 K": 0.516, "200 K": 0.641, "250 K": 0.73, "300 K": 0.794, "400 K": 0.873, "500 K": 0.916, "600 K": 0.942}}, "dielectric_response": {"method": "Perturbation theory in r²SCAN+rVV10 by our DFT code, on a shifted 2×2×2 mesh, with the ions' part from the harmonic modes at Γ. One soft mode can dominate that part in a cell.", "known_error": "These weren't themselves checked against measurements. In 356 oxide cells both constants were a median 2% above those of a method in VASP, whose static constant erred by about 25% against measured oxides. That one was 1.6 to 1.8 times too high for five of nine films with much La or Zr, and only 0.4 to 0.6 of the four highest measured constants, those of Nb₂O₅, SrTa₂O₆, LaLuO₃ and a bismuth borate.", "electronic_dielectric_constant": 5.59, "static_dielectric_constant": 34.3, "mean_born_charges_e": {"Bi": 4.39, "O": -2.77, "Ti": 5.37}}, "run_times": ["r²SCAN+rVV10 relaxation, perturbation theory with a field and Allen–Feldman sums in our DFT code (98 atoms): 672 s on 16 vCPUs (Intel Xeon)."]}